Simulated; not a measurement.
{"formula": "Pb2ZrTiO6", "space_group": "R3m", "property": "a dopant's or impurity's charge states, levels and formation energy", "of": {"defect": "Hf on Zr's site"}, "series": ["Guests on Zr's site in Pb2ZrTiO6 (R3m)", "Hf on Zr's site in different crystals"], "results": {"r²SCAN": {"method": {"name": "r²SCAN supercell at one k-point, searched from several starting structures in PBEsol, corrected for its size, and set against HSE06's band edges, with the energies of the states that are stable or nearly so from a larger supercell of 130 atoms", "program": "VASP 6.6.1 for the supercells and the alignment of the band edges, and our DFT code for the host's permittivities, gap in HSE06 and competing phases, with our own scripts for the search, the relaxations and the size correction", "known_error": "As it's run here, against 33 measured levels of 4d and 5d metals on a site (21 in Si or Ge), this method was 0.18 eV off on average, or 14% of the gap (35% at worst), and mostly too high, where guessing mid-gap is 26% off. Any that it didn't find in the gap (5) count as at its edge. That passed our mark. The tests of the method as it's run here weren't blind: the calculation, and our rules for which values count, were refined after results on those cases had been seen, though nothing was fitted to them. Formation energies were checked only for 8 interstitial 3d metals in Si, and were 0.43 eV (16%) from measured ones on average, and mostly too low.", "formation_energies": "They are VASP's, all raised by 0.24 eV, which is our DFT code's difference from it on single points at a charge of 0, each with its own elements. That is because VASP's PAW files here are lighter."}, "values": {"host_band_gap_in_HSE06_eV": 3.88, "stable_charges": null, "transition_levels": [{"charges": "+4/0", "above_valence_band_eV": null, "below_conduction_band_eV": null}], "formation_energy_with_fermi_level_at_valence_band_top_eV": {"+4": null, "0": -0.05}, "formation_energy_with_fermi_level_in_mid_gap_eV": -0.05, "growth_for_these_energies": {"favours_the_defect": "most", "chemical_potentials_from_elements_at_0_K_eV": {"Hf": -9.21, "Zr": -9.04}, "in_equilibrium_with": ["the phases into which the crystal would decompose, in its place", "solid ZrO₂ from the Materials Project", "solid HfO₂ from the Materials Project"]}}, "bader_charges": {"method": "Bader's partition of r²SCAN's density in our DFT code, on VASP's structures and spins, in units of e. They are usually much smaller than formal charges.", "by_the_cell's_charge": {"+4": {"guest": 2.67, "atom_that_it_replaces": 2.64, "nearest_neighbours": [{"element": "O", "count": 6, "mean_charge": -1.06, "in_the_perfect_crystal": -1.3}]}, "0": {"guest": 2.67, "atom_that_it_replaces": 2.64, "nearest_neighbours": [{"element": "O", "count": 6, "mean_charge": -1.31, "in_the_perfect_crystal": -1.3}]}}}, "second_code": {"method": "Our DFT code repeated the stable states in r²SCAN as single points on VASP's structures and spins, with its own PAW files and its own energies of the elements. It then searched each for a lower electronic state, with the spin free and the atoms held. The structures, the band edges, any change in a larger supercell and any hydrogen-like estimate are taken from the first calculation, so those aren't checked.", "formation_energy_from_the_elements_in_mid_gap": {"dft_eV": -0.22, "difference_as_percent": 52.7}, "search_by_charge": {"+4": "It found no state more than 0.05 eV lower.", "0": "It found no state more than 0.05 eV lower."}}}, "HSE06": {"method": {"name": "HSE06 supercell at one k-point, with the atoms relaxed from where r²SCAN left them after a search in PBEsol, and corrected for its size, with r²SCAN's changes of energy in a larger supercell of 130 atoms", "program": "Our DFT code, after the semilocal runs in VASP 6.6.1, with our own scripts for the search, the relaxations and the size correction", "known_error": "As it's run here, against 33 measured levels of 4d and 5d metals on a site (21 in Si or Ge), this method was 0.12 eV off on average, or 10% of the gap (32% at worst), and mostly too high, where guessing mid-gap is 26% off. Any that it didn't find in the gap (6) count as at its edge. That passed our mark. The tests of the method as it's run here weren't blind: the calculation, and our rules for which values count, were refined after results on those cases had been seen, though nothing was fitted to them."}, "values": {"host_band_gap_eV": 3.92, "stable_charges": null, "transition_levels": [{"charges": "+4/0", "above_valence_band_eV": null, "below_conduction_band_eV": null}]}}, "DD-RSH-CAM": {"method": {"name": "DD-RSH-CAM supercell at one k-point, with the atoms relaxed from where r²SCAN left them after a search in PBEsol, and corrected for its size, with r²SCAN's changes of energy in a larger supercell of 130 atoms", "program": "Our DFT code, after the semilocal runs in VASP 6.6.1, with our own scripts for the search, the relaxations and the size correction", "known_error": "As it's run here, against 31 measured levels of 4d and 5d metals on a site (21 in Si or Ge), this method was 0.17 eV off on average, or 13% of the gap (32% at worst), and mostly too high, where guessing mid-gap is 25% off. Any that it didn't find in the gap (6) count as at its edge. That passed our mark. It gave no value for 2 more. The tests of the method as it's run here weren't blind: the calculation, and our rules for which values count, were refined after results on those cases had been seen, though nothing was fitted to them."}, "values": {"host_band_gap_eV": 4.42, "stable_charges": null, "transition_levels": [{"charges": "+4/0", "above_valence_band_eV": null, "below_conduction_band_eV": null}]}}}, "formation_energy_from_the_elements_in_mid_gap": {"about": "The guest comes from its element at 0 K, and any atom that it replaces returns to its own, so no compound limits their chemical potentials. The Fermi level is in the middle of HSE06's gap, and each method has its own lowest charge there. The elements have r²SCAN's structures and magnetic orders in each method, but for weak moments and moves worth under 0.05 eV, and any change that r²SCAN found in a larger supercell is added in each. Unless it's noted otherwise, the r²SCAN and rev-vdW-DF2 values are VASP's, shifted by our DFT code's difference from it on single points in r²SCAN. The HSE06 value comes from the same code and supercells as its levels, with no dispersion forces. The rev-vdW-DF2 value comes from single points in VASP on r²SCAN's structures and spins, at each charge within 0.5 eV of the lowest in r²SCAN. HSE06's and rev-vdW-DF2's formation energies haven't been checked against measurements. HSE06's value rests on elemental Hf and Zr, and a hybrid is poorly suited to a metal with partly filled d bands. The shift of VASP's values is 0.24 eV upwards.", "r²SCAN": {"program": "VASP, shifted towards our DFT code", "charge": 0, "energy_eV": -0.22}, "HSE06": {"program": "our DFT code", "charge": 0, "energy_eV": -0.14, "by_charge_with_fermi_level_at_valence_band_top_eV": {"0": -0.14}}, "rev-vdW-DF2": {"program": "VASP, shifted towards our DFT code", "charge": 0, "energy_eV": -0.15}, "agreement": {"on_the_sign": "they agree", "spread_eV": 0.08, "spread_as_percent_of_the_mean_size": 47}}, "explaining_quantities": {"about": "These are for the first supercell, and the charges that came out stable, except those whose energy is only an estimate. Each functional relaxes from the last one's structure, and stops once it's predicted to gain under 8 meV more (16 in r²SCAN, after its first step), so distances may be a few hundredths of an Å off its own minimum, or still the last one's. One k-point can split bonds that should be equal, by as much as 6% for a soft centre in a narrow gap, and so a splitting of that size doesn't show a real distortion. A guest's move off its site may be false too. Orbitals are Kohn–Sham ones at the supercell's one k-point, which misses the band edges, and count from that functional's own valence-band top with no correction for the cell's charge, so they aren't transition levels. The nearest atoms needn't all be bonded.", "host_band_edges_on_r²SCAN's_structure_with_the_mean_potentials_aligned": {"r²SCAN": {"valence_band_top_eV": 0.0, "conduction_band_bottom_eV": 2.99}, "HSE06": {"valence_band_top_eV": -0.43, "conduction_band_bottom_eV": 3.45}}, "host_static_permittivity_in_r²SCAN_principal_values": [30.0, 177.4, 177.4], "r²SCAN": {"moments_and_shares": "within VASP's atomic spheres", "nearest_atoms_of_the_replaced_atom_Å": {"O": [2.02, 2.02, 2.02, 2.19, 2.19, 2.2]}, "by_charge": {"+4": {"is_settled": false, "nearest_atoms_Å": {"O": [1.95, 2.0, 2.06, 2.1, 2.16, 2.17]}, "guest_off_its_site_Å": 0.36, "largest_move_of_a_host_atom_Å": 1.61, "the_cell's_moment_μB": 0, "highest_filled_orbital": {"percent_on_the_guest": 0}, "lowest_empty_orbital": {"eV": 1.0, "percent_on_the_guest": 1}}, "0": {"is_settled": false, "no_atom_moved_in_this_functional": true, "nearest_atoms_Å": {"O": [2.01, 2.01, 2.01, 2.17, 2.17, 2.18]}, "guest_off_its_site_Å": 0.01, "largest_move_of_a_host_atom_Å": 0.05, "the_cell's_moment_μB": 0, "highest_filled_orbital": {"eV": -0.29, "percent_on_the_guest": 1}, "lowest_empty_orbital": {"eV": 3.06, "percent_on_the_guest": 1}}}}, "HSE06": {"moments_and_shares": "Hirshfeld's and Voronoi's, in our DFT code", "nearest_atoms_of_the_replaced_atom_Å": {"O": [2.0, 2.01, 2.01, 2.21, 2.21, 2.22]}, "by_charge": {"+4": {"is_settled": false, "nearest_atoms_Å": {"O": [1.96, 2.03, 2.06, 2.15, 2.15, 2.17]}, "guest_off_its_site_Å": 0.37, "largest_move_of_a_host_atom_Å": 1.65, "the_cell's_moment_μB": 0, "highest_filled_orbital": {"eV": -0.17, "percent_on_the_guest": 0}, "lowest_empty_orbital": {"eV": 2.2, "percent_on_the_guest": 1}}, "0": {"is_settled": false, "nearest_atoms_Å": {"O": [2.01, 2.01, 2.01, 2.19, 2.19, 2.2]}, "guest_off_its_site_Å": 0.02, "largest_move_of_a_host_atom_Å": 0.05, "the_cell's_moment_μB": 0, "highest_filled_orbital": {"eV": -0.29, "percent_on_the_guest": 0}, "lowest_empty_orbital": {"eV": 4.05, "percent_on_the_guest": 1}}}}, "DD-RSH-CAM": {"moments_and_shares": "Hirshfeld's and Voronoi's, in our DFT code", "nearest_atoms_of_the_replaced_atom_Å": {"O": [2.0, 2.0, 2.01, 2.22, 2.22, 2.23]}, "by_charge": {"+4": {"is_settled": false, "nearest_atoms_Å": {"O": [1.95, 2.02, 2.05, 2.14, 2.16, 2.17]}, "guest_off_its_site_Å": 0.38, "largest_move_of_a_host_atom_Å": 1.66, "the_cell's_moment_μB": 0, "highest_filled_orbital": {"eV": -0.18, "percent_on_the_guest": 0}, "lowest_empty_orbital": {"eV": 2.85, "percent_on_the_guest": 1}}, "0": {"is_settled": false, "nearest_atoms_Å": {"O": [2.01, 2.01, 2.01, 2.2, 2.2, 2.21]}, "guest_off_its_site_Å": 0.02, "largest_move_of_a_host_atom_Å": 0.05, "the_cell's_moment_μB": 0, "highest_filled_orbital": {"eV": -0.27, "percent_on_the_guest": 0}, "lowest_empty_orbital": {"eV": 4.72, "percent_on_the_guest": 1}}}}}, "structure": {"host": {"relaxed_in": "r²SCAN", "relaxed_by": "our DFT code", "cell": {"a": 5.734, "c": 14.243}, "sites": [["Pb", "3a", 0, 0, 0], ["Pb", "3a", 0, 0, 0.4975], ["Zr", "3a", 0, 0, 0.7297], ["Ti", "3a", 0, 0, 0.2297], ["O", "9b", 0.1667, 0.8333, 0.2936], ["O", "9b", 0.1768, 0.8232, 0.7988]], "starting_structure": "a calculated one from the Materials Project"}, "defect_in_r²SCAN": {"supercell_vectors_Å": [[5.734, -6.621, -4.748], [-2.867, 8.276, -4.748], [5.734, 6.621, 4.748]], "the_16_nearest_atoms_from_the_guest_by_charge_Å": {"+4, not settled": [["O", -1.38, 0.85, -1.07], ["O", 0.44, -1.73, -0.9], ["O", -1.27, -0.89, 1.35], ["O", 1.56, 0.9, -1.09], ["O", 1.21, 0.71, 1.64], ["O", 0.14, 1.67, 1.38], ["Pb", -2.86, -1.62, -0.63], ["Pb", 0.42, 0.28, -3.38], ["Pb", 0.53, 3.31, -0.72], ["Pb", 3.11, -1.47, -0.86], ["Pb", -2.74, 1.67, 1.7], ["Pb", 0.21, -3.29, 1.68], ["Ti", 0.23, -3.16, -2.11], ["Ti", -2.7, 1.75, -2.11], ["Ti", -2.6, -1.56, 2.68], ["Pb", 0.25, 0.05, 4.05]], "0, not settled": [["O", 1.49, -0.88, 1.01], ["O", -0.02, 1.74, 1.01], ["O", -1.51, -0.85, 1.02], ["O", 1.42, 0.82, -1.41], ["O", -0.01, -1.64, -1.42], ["O", -1.43, 0.82, -1.41], ["Pb", 0.0, 0.01, -3.31], ["Pb", 2.86, -1.64, -0.89], ["Pb", -2.86, -1.64, -0.9], ["Pb", 0.0, 3.3, -0.9], ["Pb", -2.82, 1.65, 1.44], ["Pb", -0.02, -3.3, 1.44], ["Pb", 2.89, 1.67, 1.44], ["Pb", 0.01, 0.01, 3.85], ["Ti", 2.86, 1.65, -2.36], ["Ti", -2.86, 1.65, -2.36]]}}}, "notes": {"on all the methods": ["Charges from +4 to −2 were calculated, in a supercell of 60 atoms whose images lie 10.0 Å apart. There, at one mean-value k-point, away from Γ, VASP relaxed 67 defect structures with PBEsol, and then, with r²SCAN, the best at each charge that the defect held. A relaxation stops, often at its first step in the second functional, once it is predicted to gain under 4 meV more in the first or 8 meV in the second (16 after its first step), and that gain is counted. One that runs out of steps may have up to 50 meV left. The size correction (after Kumagai and Oba) uses a static permittivity of 30 to 177 by axis. Of the structures in PBEsol, 28 began from random distortions, at charges of +4, +2 and 0, and 23 of these came to no usable end. Where PBEsol left other forms near the best there, the lowest few were relaxed in r²SCAN too. Last, one in PBEsol began from the best structure of a nearby charge. That stage found no clearly lower state that is counted. Since the first supercell's size can decide between close structures, two more of them, at a charge of +4, were relaxed in r²SCAN in a larger one too. No clearly lower state came of that.", "An electron that might trap itself beside it wasn't sought.", "This Hf has no valence electron left to give once the defect's charge is 0, so at +4 the further holes are on the host's atoms.", "Only the nearest neighbours are listed, so longer bonds may be left out.", "Every value leaves out spin–orbit coupling, which in r²SCAN narrows the host's gap by 0.03 eV (1%). It is strong in the 5d shell of Hf, so any level or spin that involves that shell is less sure.", "The host was relaxed with its symmetry kept. On a coarser k-mesh that both codes took, VASP's gap with the supercell's PAW files differs from our DFT code's in HSE06 by −0.056 eV (−1.4%), and in DD-RSH-CAM by +0.013 eV (+0.3%). The conduction-band bottom is set by our DFT code's gap, so depths below it from VASP's cells would change by as much against VASP's own.", "DD-RSH-CAM's share of exact exchange comes from the electronic permittivity in r²SCAN, and wasn't made self-consistent. Fitted to the screening in the random-phase approximation on r²SCAN's bands, its inverse range is 1.40 Å⁻¹.", "The search can still miss a lower structure. In 91 settled defects of a random sample, twelve further random starting structures at each charge that they held lowered the least energy at some Fermi level by over 0.1 eV in 11, in r²SCAN's first supercell. The median of those falls was 0.4 eV (17% of the gap), and the largest 1.9 eV. Counting unstable charges too, 27 of 424 states fell by over 0.1 eV. This record's values include no such further random structures.", "To scale any error here, 0.1 eV is 2.6% of this crystal's gap in HSE06. The tests and other runs of ours that the methods' notes cite mostly used earlier builds of the programs."], "on r²SCAN": ["Aligned by the mean electrostatic potential, HSE06's valence-band top lies 0.43 eV below r²SCAN's, and its conduction-band bottom 0.46 eV above r²SCAN's, whose gap is 2.99 eV with the supercell's settings. Unless it is said below, a deep level stays put while those edges move, so its depth changes by that edge's shift.", "With r²SCAN, VASP also relaxed the states that are stable or nearly so in a larger supercell, of 130 atoms whose images lie 12.8 Å apart, and corrected them likewise. That changed their energies by +0.40 eV at +4, +0.19 eV at +3, +0.13 eV at +2 and 0.00 eV at 0. The results include those changes, while the structures are the first cell's. Any other charge takes the change of the nearest one that was repeated. Counting from the valence-band top, the first cell alone gave (+4/0) unsettled at 0.37 eV.", "At a charge of 0, it has 6 O at 2.01 to 2.18 Å, where Zr had 6 O at 2.01 to 2.21 Å. At a charge of +4, it has 6 O at 1.95 to 2.17 Å, where Zr had 6 O at 2.01 to 2.21 Å, and lies 0.4 Å off the site, and one O atom has moved 1.6 Å off its site, and two O have formed a bond of 1.47 Å.", "At a charge of +2 it or the atoms near it can rearrange, but the best such structure that was found misses being stable by 0.42 eV where it comes nearest: it has 6 O at 1.96 to 2.18 Å, where Zr had 6 O at 2.01 to 2.21 Å, and lies 0.4 Å off the site, and one O atom has moved 1.5 Å off its site, and two O have formed a bond of 1.51 Å.", "These energies put the crystal 31 meV per atom above its competing phases of other formulas, so it is taken as level with them, which narrows the chemical potentials' range or fixes them.", "At a charge of +1 at least one starting structure didn't settle, or moved atoms too far out for this cell, and is left out. Where Hf has a partly filled d or f shell, its levels are less sure, since r²SCAN misplaces such a shell. At a charge of +4 the search's last stage found a form 0.9 eV lower in PBEsol. It isn't counted, since it moved atoms too far out for this cell, may have distorted the crystal as a whole, or didn't settle in r²SCAN, so such a state isn't ruled out, and the energy and levels at that charge may be off by as much.", "These further numbers aren't settled. By r²SCAN's own states, at +4, +3, +2 and 0, (+4/0) lies 0.27 eV above the valence-band top. With a calculated band mass of 2.4 free-electron masses, a hydrogen-like model would bind the electron at a charge of +1 by roughly 0.014 eV.", "At a charge of +4 a lower form was found that couldn't be counted, so its energy and levels aren't settled. A charge of +1 may be stable too, since there is only a bound on its energy.", "These numbers aren't settled, and are only for information. The charges that came out stable are +4 and 0. With the Fermi level at the valence-band top, the formation energy came out at −1.12 eV at a charge of +4 and −0.15 eV at +3. Counted from the valence-band top, the runs put the level (+4/0) at 0.27 eV.", "O₂ is taken as no richer than at 1000 K and 1 bar, and all else is at 0 K. When neutral it costs about nothing, so it mixes freely with the host.", "In such a compound of Pb and Ti, HSE06's gap may be too wide as well as too narrow, and the levels' depths err with it. The edges' error also passes into the formation energies of charged states, and of those with a shallow or localised carrier.", "At a charge of +4, some of the holes are in a bond between the host's own O atoms. In r²SCAN the lowest such bond that we found in the perfect crystal, calculated likewise, has its own level (+2/0) 0.07 eV above the valence-band top.", "The chemical potentials rest on energies at 0 K in r²SCAN, by our DFT code, of the elements, the host and any competing phases, each relaxed within its symmetry and searched for lower magnetic states in small cells. Those phases were picked from lists of known and predicted crystals by earlier calculations and learned potentials' estimates, so one may have been missed. Unmeasured cells that seem to be only the host with a little of the guest weren't counted.", "The formation energy depends only on the difference between the two chemical potentials, and other pairs may give the same."], "on HSE06": ["Our DFT code then relaxed the perfect cell and four of the defect's structures in HSE06, on the same lattice. The perfect cell's atoms moved by up to 0.04 Å, which gained 0.07 eV, and the defect's structures were given the same moves beforehand. The valence-band top and the gap of 3.92 eV are HSE06's by our DFT code for the crystal's own cell, whose atoms were relaxed likewise, but on a k-mesh and with its symmetry kept. That widened the gap by 0.04 eV.", "The study in r²SCAN has these doubts. At a charge of +4 a lower form was found that couldn't be counted, so its energy and levels aren't settled. A charge of +1 may be stable too, since there is only a bound on its energy. The hybrid started only from its structures, so a level beside a charge of +4 isn't settled here either.", "At each structure's end our DFT code searched for a lower electronic state, with the net spin free. The atoms were held in that search, so it can miss a state that is lower only once they have moved. For the states that count it found none more than 0.03 eV lower.", "With r²SCAN, VASP also relaxed the states that are stable or nearly so in a larger supercell, of 130 atoms whose images lie 12.8 Å apart, and corrected them likewise. That changed their energies by +0.40 eV at +4, +0.19 eV at +3, +0.13 eV at +2 and 0.00 eV at 0. HSE06 wasn't run in that cell, and its energies at those charges are given the same changes. Any other charge takes the change of the nearest one that was repeated.", "As the Fermi level rises through the gap, the defect's charge seems to go from +4 to 0. (+4/0) isn't settled: at a charge of +1, its electron might trap itself in so polar a crystal, and no distortion that would trap it was calculated. The charge of 0 may not be stable at all, since the state at a charge of +1 may lie lower. No negative state was found to be stable in the gap.", "Counting from the valence-band top, the study from r²SCAN's energies, in HSE06's gap of 3.88 eV on r²SCAN's structure, has (+4/0) unsettled at 0.27 eV. Not all of that study's levels are settled.", "At a charge of 0, it has 6 O at 2.01 to 2.20 Å, where Zr had 6 O at 2.00 to 2.23 Å. At a charge of +4, it has 6 O at 1.96 to 2.17 Å, where Zr had 6 O at 2.00 to 2.23 Å, and lies 0.4 Å off the site, and one O atom has moved 1.6 Å off its site, and two O have formed a bond of 1.43 Å.", "At a charge of +2 it can rearrange, but the best such structure that was found misses being stable by 0.27 eV where it comes nearest: it has 6 O at 1.97 to 2.18 Å, where Zr had 6 O at 2.00 to 2.23 Å, and lies 0.4 Å off the site, and one O atom has moved 1.6 Å off its site, and two O have formed a bond of 1.46 Å.", "The defect's own relaxation in HSE06 gained 0.16 eV at +4, 0.26 eV at +3, 0.08 eV at +2 and 0.01 eV at 0.", "The following capture's numbers are only for information, and aren't settled, since one of its two states isn't counted as stable. At a charge of +4 the defect can capture an electron from the conduction-band bottom, which frees 3.35 eV. The atoms then move, by 8.6 amu^½ Å in mass-weighted distance, and give 1.37 eV to phonons, so the emission peaks at 1.98 eV. By the forces that set off that motion, the phonons' mean energy is 47 meV, and so the Huang–Rhys factor is 29. That makes the band 0.59 eV wide at half its height in the cold, and 0.70 eV at 300 K. The two states' parabolas cross 0.72 eV up, which is the classical barrier to capture without light. Any error in HSE06's gap passes into these energies. This capture is at the level (+4/+3), 0.57 eV above the valence-band top and 3.35 eV below the conduction-band bottom. That isn't among the levels above, since the state at a charge of +3 misses being stable by 0.27 eV where it comes nearest. In that state, with one unpaired electron and 77% of the atoms' spin on two O, it has 6 O at 1.94 to 2.25 Å, where Zr had 6 O at 2.00 to 2.23 Å, and lies 0.5 Å off the site, and one O atom has moved 1.7 Å off its site, and two O have formed a bond of 1.33 Å.", "At a charge of +1 at least one starting structure didn't settle, or moved atoms too far out for this cell, and is left out. Where Hf has a partly filled d or f shell, its levels are less sure, since its starting structures and spins come from semilocal functionals, and a hybrid too can misplace such a shell. At a charge of +4 the search's last stage found a form 0.9 eV lower in PBEsol. It isn't counted, since it moved atoms too far out for this cell, may have distorted the crystal as a whole, or didn't settle in r²SCAN, so such a state isn't ruled out, and the energy and levels at that charge may be off by as much.", "These further numbers aren't settled. By HSE06's own states, at +4, +3, +2 and 0, (+4/0) lies 0.30 eV above the valence-band top.", "In such a compound of Pb and Ti, HSE06's gap may be too wide as well as too narrow, and the levels' depths err with it.", "At a charge of +4, some of the holes are in a bond between the host's own O atoms. In HSE06 the lowest such bond that we found in the perfect crystal, calculated likewise, has its own level (+2/0) 0.20 eV above the valence-band top."], "on DD-RSH-CAM": ["Our DFT code then relaxed the perfect cell and four of the defect's structures in DD-RSH-CAM, on the same lattice. The perfect cell's atoms moved by up to 0.06 Å, which gained 0.17 eV, and the defect's structures were given the same moves beforehand. The valence-band top and the gap of 4.42 eV are DD-RSH-CAM's by our DFT code for the crystal's own cell, whose atoms were relaxed likewise, but on a k-mesh and with its symmetry kept. That widened the gap by 0.05 eV. DD-RSH-CAM's share of exact exchange falls from 100% at short range to 16% at long range, which is the inverse of the crystal's electronic permittivity, and is half way between at 0.3 Å. Where a band edge is made of d levels whose shell isn't full, DD-RSH-CAM's gap can be far too wide: by 1 to 3 eV in the monoxides from MnO to NiO (Liu et al., 2020, J. Phys.: Condens. Matter 32, 015502). In our tests it is 0.7 eV too wide in TiO₂, whose shell is empty, and in LiCoO₂, whose cobalt has no moment, it is 6.5 eV where HSE06 gives 4.2.", "The study in r²SCAN has these doubts. At a charge of +4 a lower form was found that couldn't be counted, so its energy and levels aren't settled. A charge of +1 may be stable too, since there is only a bound on its energy. The hybrid started only from its structures, so a level beside a charge of +4 isn't settled here either.", "At each structure's end our DFT code searched for a lower electronic state, with the net spin free. The atoms were held in that search, so it can miss a state that is lower only once they have moved. For the states that count it found none more than 0.03 eV lower.", "With r²SCAN, VASP also relaxed the states that are stable or nearly so in a larger supercell, of 130 atoms whose images lie 12.8 Å apart, and corrected them likewise. That changed their energies by +0.40 eV at +4, +0.19 eV at +3, +0.13 eV at +2 and 0.00 eV at 0. DD-RSH-CAM wasn't run in that cell, and its energies at those charges are given the same changes. Any other charge takes the change of the nearest one that was repeated.", "As the Fermi level rises through the gap, the defect's charge seems to go from +4 to 0. (+4/0) isn't settled: at a charge of +1, its electron might trap itself in so polar a crystal, and no distortion that would trap it was calculated. The charge of 0 may not be stable at all, since the state at a charge of +1 may lie lower. No negative state was found to be stable in the gap.", "Counting from the valence-band top, the study from r²SCAN's energies, in HSE06's gap of 3.9 eV, has (+4/0) unsettled at 0.27 eV. Not all of that study's levels are settled.", "At a charge of 0, it has 6 O at 2.01 to 2.21 Å, where Zr had 6 O at 1.99 to 2.24 Å. At a charge of +4, it has 6 O at 1.95 to 2.17 Å, where Zr had 6 O at 1.99 to 2.24 Å, and lies 0.4 Å off the site, and one O atom has moved 1.7 Å off its site, and two O have formed a bond of 1.42 Å.", "At a charge of +2 it can rearrange, but the best such structure that was found misses being stable by 0.21 eV where it comes nearest: it has 6 O at 1.97 to 2.18 Å, where Zr had 6 O at 1.99 to 2.24 Å, and lies 0.4 Å off the site, and one O atom has moved 1.6 Å off its site, and two O have formed a bond of 1.45 Å.", "The defect's own relaxation in DD-RSH-CAM gained 0.32 eV at +4, 0.52 eV at +3, 0.16 eV at +2 and 0.02 eV at 0.", "The following capture's numbers are only for information, and aren't settled, since one of its two states isn't counted as stable. At a charge of +4 the defect can capture an electron from the conduction-band bottom, which frees 3.74 eV. The atoms then move, by 9.3 amu^½ Å in mass-weighted distance, and give 1.70 eV to phonons, so the emission peaks at 2.04 eV. By the forces that set off that motion, the phonons' mean energy is 46 meV, and so the Huang–Rhys factor is 37. That makes the band 0.66 eV wide at half its height in the cold, and 0.78 eV at 300 K. The two states' parabolas cross 0.61 eV up, which is the classical barrier to capture without light. Any error in DD-RSH-CAM's gap passes into these energies. This capture is at the level (+4/+3), 0.67 eV above the valence-band top and 3.74 eV below the conduction-band bottom. That isn't among the levels above, since the state at a charge of +3 misses being stable by 0.10 eV where it comes nearest. In that state, with one unpaired electron and 84% of the atoms' spin on two O, it has 6 O at 1.93 to 2.27 Å, where Zr had 6 O at 1.99 to 2.24 Å, and lies 0.5 Å off the site, and one O atom has moved 1.7 Å off its site, and two O have formed a bond of 1.30 Å.", "At a charge of +1 at least one starting structure didn't settle, or moved atoms too far out for this cell, and is left out. Where Hf has a partly filled d or f shell, its levels are less sure, since its starting structures and spins come from semilocal functionals, and a hybrid too can misplace such a shell. At a charge of +4 the search's last stage found a form 0.9 eV lower in PBEsol. It isn't counted, since it moved atoms too far out for this cell, may have distorted the crystal as a whole, or didn't settle in r²SCAN, so such a state isn't ruled out, and the energy and levels at that charge may be off by as much.", "These further numbers aren't settled. By DD-RSH-CAM's own states, at +4, +3, +2 and 0, (+4/0) lies 0.58 eV above the valence-band top.", "At a charge of +4, some of the holes are in a bond between the host's own O atoms. In DD-RSH-CAM the lowest such bond that we found in the perfect crystal, calculated likewise, has its own level (+2/0) 0.51 eV above the valence-band top."]}, "run_times": ["HSE06 single point, with a search for lower states, in our DFT code, 2 runs (60 atoms): 232 to 599 s each on 8 vCPUs (AMD EPYC).", "HSE06 relaxation, with a search for lower states, in our DFT code, 6 runs (60 atoms): 218 to 2,052 s each on 8 vCPUs (AMD EPYC, Intel Xeon).", "HSE06 band edges of the host in our DFT code (10 atoms): 26 s on 16 vCPUs (AMD EPYC).", "HSE06 relaxation of the host's own cell in our DFT code (10 atoms): 149 s on 8 vCPUs (Intel Xeon).", "HSE06 band edges of the host in our DFT code (10 atoms): 80 s on 8 vCPUs (Intel Xeon).", "DD-RSH-CAM single point, with a search for lower states, in our DFT code, 2 runs (60 atoms): 562 to 611 s each on 8 vCPUs (AMD EPYC, Intel Xeon).", "DD-RSH-CAM relaxation, with a search for lower states, in our DFT code, 6 runs (60 atoms): 348 to 1,753 s each on 8 vCPUs (AMD EPYC, Intel Xeon).", "DD-RSH-CAM band edges of the host in our DFT code (10 atoms): 46 s on 16 vCPUs (AMD EPYC).", "DD-RSH-CAM relaxation of the host's own cell in our DFT code (10 atoms): 126 s on 8 vCPUs (AMD EPYC).", "DD-RSH-CAM band edges of the host in our DFT code (10 atoms): 94 s on 8 vCPUs (AMD EPYC).", "HSE06 single point of a reference in our DFT code, 2 runs (2 atoms): 41 to 61 s each on 8 vCPUs (AMD EPYC).", "r²SCAN single point, with a search for lower states, in our DFT code, 3 runs (60 atoms): 42 to 178 s each on 8 vCPUs (AMD EPYC, Intel Xeon).", "r²SCAN single point of a reference in our DFT code, 2 runs (2 atoms): 7 to 8 s each on 8 vCPUs (AMD EPYC)."]}